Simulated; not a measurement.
{"formula": "Na2NpSnS4", "space_group": "P2/m", "property": "band gap", "method": {"name": "HSE06, without phonons or spin–orbit coupling", "program": "dft", "known_error": "We have no test on such magnets, and in our tests on four magnetic dioxides of actinides HSE06 missed the measured gap by 0.3 eV on average."}, "notes": ["Whether the gap is direct is judged in the zone of the magnetic cell, which is twice as large as the crystal's primitive cell and folds its bands.", "Spin–orbit coupling, which is left out, splits a partly filled f shell, and may change this gap markedly.", "The remaining notes are on the crystal's structure and ground state.", "A partly filled 5f shell has several states in r²SCAN, and a calculation can end in one that is up to 0.1 eV per atom above the lowest, with another gap and another ranking of the magnetic orders.", "The ground state's moments on neptunium are the spins alone, without the orbital moments that spin–orbit coupling brings. The real moments on neptunium, and their order, may be quite different, or they may vanish.", "r²SCAN puts the filled 5f levels of neptunium too high and the empty ones too low, so the real gap may be much wider than r²SCAN's.", "r²SCAN can choose the wrong magnetic order, or give one to a crystal that really has none."], "values": {"band_gap_eV": 1.15, "gap_type": "indirect", "least_direct_gap_eV": 1.28, "band_gap_with_spin_orbit_eV": null}, "structure": {"cell": {"a": 6.904, "b": 4.053, "c": 7.175, "beta": 109.34}, "sites": [["Na", "1a", 0, 0, 0], ["Na", "1f", 0, 0.5, 0.5], ["Np", "1e", 0.5, 0.5, 0], ["Sn", "1g", 0.5, 0, 0.5], ["S", "2m", 0.272, 0, 0.7682], ["S", "2n", 0.2717, 0.5, 0.2354]], "relaxed_in": "r²SCAN", "starting_structure": "a calculated one from the Alexandria database"}, "ground_state": {"method": "r²SCAN", "program": "dft", "energy_above_hull_meV_per_atom": 37, "band_gap_eV": 0.44, "band_gap_with_spin_orbit_eV": 0.42, "magnetic_order": "antiferromagnetic"}, "notes_on_the_results": {"notes": ["HSE06 with spin–orbit coupling isn't set up here for magnets. The change that the coupling makes in r²SCAN would leave a gap of 1.13 eV, but what it does to this partly filled shell there needn't hold in HSE06."]}, "run_times": {"this_property": ["HSE06 single point with band energies, 2 runs (16 atoms, 30 k-points, bands at 8 k-points, spin-polarised): 7.6 to 14 min each on 16 vCPUs (Intel Xeon).", "PBEsol+U single point, 2 runs (16 atoms, 8 k-points, spin-polarised): 20 s to 2.9 min each on 4 vCPUs (Intel Xeon).", "PBEsol+U search for the lowest filling of the orbitals (16 atoms, 8 k-points, spin-polarised, light settings): 71 s on 4 vCPUs (Intel Xeon).", "Together these used 6.1 vCPU-hours."]}}